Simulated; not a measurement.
{"formula": "CdIn2I2Br2", "space_group": "C2/m", "property": "refractive index and optical absorption", "method": {"name": "r²SCAN+rVV10 by independent particles, moved to HSE06's gap, without excitons, local fields, phonons or spin–orbit coupling", "program": "dft", "known_error": "In our tests on 54 crystals with direct gaps over 1.2 eV, it missed the refractive index measured below the gap by 3% on average, while Abbe numbers were about a quarter too high, and absorption near the edge was often only half the measured."}, "notes": ["Local fields would lower the index and the absorption most for light polarised perpendicular to its layers. In our tests on four layered semiconductors, that index less the one within the layers was 0.2 to 0.6 too high, so a large birefringence may be half the real one, and a small one many times too small or of the wrong sign. If p, d or f levels of I form a band edge, spin–orbit coupling mixes them, which can brighten a weak or forbidden transition, though not one that parity forbids, and can shrink the spread between polarisations.", "The onsets share the error of HSE06's gap. In our tests on 31 oxides and halides of Zn, Cd, Ga, In, Ge, Sn or Sb, HSE06's gap was nearly always narrower than the measured one, by 0.55 eV on average.", "Coordinates of k are in the reciprocal axes of the conventional cell.", "The remaining notes are on the crystal's structure and ground state.", "The gap of a halide in r²SCAN+rVV10 is typically 25 to 35% too narrow, by our tests."], "structure": {"cell": {"a": 15.283, "b": 4.302, "c": 8.701, "beta": 120.97}, "sites": [["Cd", "2a", 0, 0, 0], ["In", "4i", 0.13, 0, 0.5561], ["I", "4i", 0.4496, 0, 0.1816], ["Br", "4i", 0.202, 0, 0.2826]], "relaxed_in": "r²SCAN+rVV10", "starting_structure": "a calculated one from the Alexandria database"}, "values": {"refractive_index_at_long_wavelengths": 2.4, "electronic_permittivity": 5.78, "refractive_index_at_589_nm": 2.64, "refractive_index_at_589_nm_by_polarisation": {"nearly perpendicular to the ab plane": 2.56, "along b": 2.65, "at 5° from a": 2.72}, "birefringence_at_long_wavelengths": 0.098, "birefringence_at_589_nm": 0.164, "abbe_number": null, "onset_of_direct_absorption_at_1_per_μm_eV": 2.51, "onset_above_band_gap_eV": 0.26, "onset_of_direct_absorption_at_10_per_μm_eV": 2.93, "direct_absorption_at_589_nm_per_μm": 0, "efficiency_of_an_ideal_solar_cell_0.5_μm_thick_by_direct_absorption_percent": 11.5}, "ground_state": {"method": "r²SCAN+rVV10", "program": "dft", "energy_above_hull_meV_per_atom": 46, "magnetic_order": "none"}, "notes_on_the_results": {"notes": ["Every transition is moved up by 0.38 eV, which makes the least direct gap 2.38 eV, as in HSE06. The band gap in HSE06 is 2.26 eV, and without phonons nothing is absorbed between the two.", "The transition across r²SCAN+rVV10's least direct gap, at a point near k = (0, 0.31, 0), is weak: its Kane energy 2|p|²/m is 0.47 eV, as a mean over polarisations. The first transition at that point whose mean Kane energy is 1 eV or more lies 0.58 eV higher.", "Some polarisation reaches 1 per μm at 2.40 eV, and at 2.85 eV all of them do, a spread of 0.45 eV. The first polarisation lies at 16° from a and the last at 20° from c, 85° apart.", "Up to 9 eV, the mean ε₂, smoothed by 0.1 eV, has peaks of 9.6 at 4.6 eV and 8.5 at 5.6 eV.", "The mean index rises by 0.2931 from 656 to 486 nm, for an Abbe number of 5.6, which doesn't count, since the crystal absorbs at or near those wavelengths.", "Sunlight (AM1.5G) offers 9.7 mA/cm² above the band gap of 2.26 eV, of which a film 500 nm thick on a mirror, with no reflection at its front, absorbs 6.4 by direct transitions. With only the radiative loss of a perfect absorber with that gap, a film's efficiency would be 11.5%."]}, "run_times": {"this_property": ["HSE06 single point with band energies (7 atoms, 54 k-points, bands at 10 k-points): 11 s on 16 vCPUs (AMD EPYC).", "r²SCAN+rVV10 single point with independent-particle optics (7 atoms, 80 k-points, 20-point k-mesh for the optics, 90 bands, k·p interpolation between the k-points): 84 s on 4 vCPUs (Intel Xeon).", "r²SCAN+rVV10 single point with independent-particle optics (7 atoms, 80 k-points, 1 k-point for the optics, 15 empty bands): 44 s on 4 vCPUs (Intel Xeon).", "Together these used 11 vCPU-minutes."]}}